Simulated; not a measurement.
{"formula": "Cs3Rb2KAs2", "space_group": "P3m1", "property": "spin–orbit splittings at the band edges", "method": {"name": "r²SCAN with spin–orbit coupling", "program": "dft", "known_error": "In our tests on 11 semiconductors with no atom heavier than tellurium, r²SCAN's split-off energies were typically 5% under the measured ones (in Carrier and Wei, arXiv:cond-mat/0403409), while its gaps are usually too narrow, and its spin splittings have had only one test against measurement (Sakano et al., arXiv:1205.3005)."}, "notes": ["The bands, and so the gap, were made self-consistent with spin–orbit coupling, with no atom moved."], "caution": "Some of these results are doubtful; see the notes after them.", "structure": {"cell": {"a": 6.042, "c": 11.003}, "sites": [["Cs", "1a", 0, 0, 0], ["Cs", "1a", 0, 0, 0.3354], ["Cs", "1b", "1/3", "2/3", 0.5059], ["Rb", "1c", "2/3", "1/3", 0.1562], ["Rb", "1c", "2/3", "1/3", 0.6765], ["K", "1b", "1/3", "2/3", 0.8433], ["As", "1a", 0, 0, 0.6739], ["As", "1b", "1/3", "2/3", 0.1603]], "relaxed_in": "r²SCAN+rVV10", "starting_structure": "a calculated one from the Open Quantum Materials Database"}, "values": {"r²SCAN_gap_without_the_coupling_eV": 0.26, "r²SCAN_gap_with_the_coupling_eV": 0.26, "valence_top_at": "M", "conduction_bottom_at": "Γ", "valence_spin_splitting_meV": 0, "valence_spin_splitting_coefficient_α_eV_Å": 0.07, "conduction_spin_splitting_meV": 0, "conduction_spin_splitting_coefficient_α_eV_Å": "under 0.05"}, "ground_state": {"method": "r²SCAN+rVV10", "program": "dft", "energy_above_hull_meV_per_atom": 21, "magnetic_order": "none"}, "notes_on_the_results": {"notes": ["r²SCAN's gap with the coupling, 0.26 eV, is well under HSE06's with spin–orbit coupling, 0.47, which can make the spin splittings many times too large.", "Without the coupling, the valence edge at M has three levels within 276 meV. With it, the second pair of levels there lies 190 meV lower than the first, and the third 319 meV lower. The closest fit to one threefold level has a split-off energy of 144 meV. That doesn't count as a value, since without the coupling another level lies only 152 meV beyond them, and may be among those pairs.", "Without the coupling, the conduction edge isn't a threefold level that lies clear of the other bands, so it gets no split-off energy.", "Spins at the valence edge: the band's two branches lie within 1 meV of each other. Near M they part by 2αk, with a linear coefficient α of 0.07 eV Å along [0 1 0] and next to nothing across it. The spins keep mostly to one axis, roughly along [2 1 −2]. Their component along it makes up 100% of their squared length, with each direction of k weighted by its splitting squared. The points that are equivalent to it, or nearly, have other axes, and over them all the share is 74%. Rashba's pattern makes up 50% of the spins' squared length, with the same weights.", "Spins at the conduction edge: the band's two branches lie within 1 meV of each other. Near Γ they have no splitting that is linear in k, or one with a coefficient under 0.05 eV Å. The fit gives about 0.028, which is too small to be resolved here.", "The remaining notes are on the crystal's structure and ground state.", "In r²SCAN+rVV10, a gap as narrow as this crystal's is often half the real one, or less."]}, "run_times": {"this_property": ["r²SCAN single point, 2 runs (8 atoms): 12 s (36 k-points) and 28 s (144 k-points) on 4 vCPUs (Intel Xeon).", "r²SCAN single point with band energies, 3 runs (8 atoms, 75 k-points): from 19 s (bands at 21 k-points) to 44 s (bands at 68 k-points) on 4 vCPUs (Intel Xeon), summing to 84 s.", "r²SCAN+SOC single point with band energies (8 atoms, 75 k-points, with a search for the band edges over many further k-points): 17 s on 16 vCPUs (AMD EPYC).", "Together these used 13 vCPU-minutes."]}}